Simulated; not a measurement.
{"material": "amorphous SiO₂/largely crystalline HfO₂ with an oxide layer of 75% Sc and 25% Al", "family": "dipole layers between amorphous silica and largely crystalline hafnia", "design": {"dopant": "Sc", "codopant": "Al", "share": 25}, "added_cations_1e14_per_cm2": {"Al": 1.81, "Sc": 5.44}, "method": "Learned potentials made this structure. NEP89 quenched the two films, and PET-MAD relaxed them, and then, with every mass set to 25 u, melted the middle of the stack at 5000 K, held it at 3200 K for 4.5 ps, cooled it to 1400 K in 9 ps and then to 100 K, and relaxed it. r²SCAN at 500 eV (PAW, Γ point, dipole correction) then relaxed it for up to 12 steps, towards 0.12 eV/Å. Atoms tagged 0 stayed where the potentials put them, and those tagged 2 moved as one body. The undoped stacks' and crystalline oxides' values were calculated beforehand in the DFT code, with the same PAW files. A threshold shift is the vacuum step of a blank, which is the same stack with a layer of HfO₂, less this stack's.", "check_against_measurements": "This method missed its check: for six elements, differences between mean shifts were 0.32 V off, where 0.25 was allowed and predicting no change gives 0.44. That supports a large change's direction, and not its size. The other quantities are unchecked. Measured with Al alone, in other stacks: +40 mV for each 10¹⁴/cm² (Suarez-Segovia et al., IEEE Electron Device Letters), and +0.12 V for 0.56 nm of its oxide (Zheng et al., IEEE Transactions on Electron Devices, 2022). Measured with Sc alone, in other stacks: −0.05 V for a whole film of its oxide, with fixed charge taken out (Adachi et al., ECS Transactions 11(4), 157, 2007).", "limits": "There is no silicon channel, gate metal or fixed charge, and the layer was put at the interface by hand. The potentials have no explicit long-range electrostatics. PET-MAD's energies favour large dipoles more than r²SCAN's do, so it probably exaggerates differences between layers. The slab's free faces can set its gap. The melt's height is fixed by an assumed volume for each oxide, which the added thickness mostly repeats.", "note": "This is one small glass. Its step scatters from glass to glass by 0.6 to 1.2 V, depending on the layer, so only the mean of many is a prediction. A state's shares are as the DFT code divides it among the atoms, and another division would give other shares.", "zero_of_the_shifts": "The blank only adds HfO₂ to HfO₂, which should shift nothing, yet its vacuum step lies 0.26 ± 0.05 V from that of the stack with no layer, for an unknown cause. So the zero of these shifts is unsure by about that much, and those from the blank were mostly more negative than the measured ones. This layer's mean shift is negative from the blank and positive from the stack with no layer, so the calculation doesn't show which way it moves a threshold.", "threshold_shift_of_all_cells_V": {"mean": -0.063, "standard_error": 0.067, "cells": 127, "mean_from_the_stack_with_no_layer": 0.198}, "r2SCAN": {"vacuum_step_hafnia_less_silica_eV": -2.148, "slab_gap_eV": 3.743, "highest_filled_state_shares": {"Si": 0.0, "O": 0.95, "Hf": 0.02, "Sc": 0.03, "Al": 0.0}, "lowest_empty_state_shares": {"Si": 0.0, "O": 0.41, "Hf": 0.59, "Sc": 0.0, "Al": 0.0}, "threshold_shift_V": 0.907, "largest_force_left_eV_per_angstrom": 0.111, "dopants": {"Al": {"effective_coordination_number": 4.22, "oxygen_bond_angstrom": 1.78, "share_of_its_oxygens_on_Si": 0.71, "share_of_its_oxygens_on_Hf": 0.0}, "Sc": {"effective_coordination_number": 5.23, "oxygen_bond_angstrom": 2.094, "share_of_its_oxygens_on_Si": 0.36, "share_of_its_oxygens_on_Hf": 0.64}}, "Si_O_Si_bridges": 42, "oxygens_on_one_Si": 13, "O_O_bonds": 0}, "structure_from_the_learned_potentials": {"cell_angstrom": [10.5, 10.5, 29.0], "elements": "Si Si O O O O Si Si O Si Si Si O O Si O O O O O Si Si Si O Si Si O O Si Si O Si O O O O O Si Si O O O O O O O O O O O Si O Si O O O Si O O O Si O O O O O O O O Si Si O O O O O Hf Hf Hf O O O Hf O O O O O Hf O Hf O Hf O O O O Hf O O Hf O Hf Hf Hf O O Hf Hf O Hf O O O O O Hf O O O O O Hf Hf Hf O Hf O Hf O O O O O O Hf O O O O O Hf O Hf O Sc O O Sc O O Sc O Sc Sc O O Al Al O Sc O O O", "tags": "11101110100010000010101010011111000100001110011001001010010111100110010111211111121212222121212112221222111211222212111221212112221111222222112111111111111111111111", "positions_angstrom": [[2.302, 0.565, 12.284], [8.198, 0.944, 9.448], [2.247, 5.841, 9.821], [2.651, 1.291, 7.417], [5.067, 6.26, 12.402], [3.686, 8.639, 16.162], [1.983, 8.02, 16.653], [8.625, 1.405, 6.307], [9.243, 8.452, 12.498], [2.862, 2.906, 7.347], [1.826, 6.92, 8.7], [10.411, 3.842, 6.258], [2.321, 6.469, 16.106], [6.499, 3.457, 7.581], [7.624, 4.631, 7.625], [4.256, 3.054, 6.426], [7.015, 5.874, 6.801], [8.949, 10.359, 5.885], [5.102, 6.35, 15.81], [7.37, 8.236, 5.759], [1.52, 2.784, 13.95], [3.783, 0.12, 7.454], [2.673, 4.325, 10.194], [3.461, 9.398, 6.423], [8.307, 9.379, 11.506], [7.291, 8.768, 8.965], [8.755, 1.414, 7.951], [9.443, 6.783, 14.728], [9.215, 6.932, 13.122], [7.874, 3.892, 10.465], [7.155, 10.099, 12.357], [4.005, 2.824, 12.282], [2.096, 7.242, 5.554], [6.136, 8.044, 8.075], [7.091, 1.838, 5.821], [5.24, 2.064, 12.934], [9.135, 4.276, 7.17], [0.604, 6.722, 6.041], [6.324, 7.329, 6.612], [3.176, 3.6, 8.806], [3.164, 1.681, 11.498], [0.381, 3.833, 13.483], [7.647, 2.336, 10.068], [7.843, 4.937, 9.188], [9.776, 2.42, 5.676], [7.659, 8.251, 10.451], [1.626, 8.35, 9.401], [1.421, 3.504, 6.841], [3.222, 7.095, 7.877], [7.713, 6.32, 12.893], [3.409, 7.758, 6.399], [8.639, 8.682, 8.006], [6.414, 5.4, 12.66], [4.869, 7.239, 5.89], [3.897, 8.501, 10.988], [10.0, 7.893, 5.776], [8.78, 8.806, 6.358], [1.849, 10.127, 11.07], [7.026, 10.352, 9.213], [6.71, 4.368, 11.466], [0.092, 4.465, 11.994], [3.967, 4.173, 15.943], [1.321, 3.938, 11.045], [5.224, 0.85, 7.23], [3.758, 9.966, 8.915], [1.183, 1.378, 13.155], [3.941, 4.068, 11.204], [0.204, 5.249, 5.421], [0.657, 6.54, 7.659], [2.82, 9.25, 10.072], [5.748, 2.313, 6.709], [9.064, 0.072, 10.58], [7.676, 5.147, 17.133], [7.479, 0.854, 18.498], [7.901, 2.57, 23.574], [8.997, 3.28, 19.284], [9.296, 6.434, 16.692], [4.2, 4.082, 19.712], [7.397, 7.9, 18.929], [3.84, 6.064, 19.588], [1.645, 2.398, 15.517], [2.651, 6.074, 23.567], [0.225, 7.852, 19.321], [10.342, 2.573, 23.517], [1.143, 9.536, 19.999], [7.903, 6.068, 23.569], [2.644, 9.574, 23.571], [10.296, 7.825, 21.56], [9.047, 7.822, 23.146], [0.322, 7.838, 17.267], [6.46, 9.57, 22.046], [1.114, 2.544, 19.951], [9.048, 0.819, 23.149], [0.97, 6.047, 19.944], [7.574, 4.316, 21.757], [7.67, 7.963, 16.971], [2.53, 7.809, 18.264], [3.794, 0.821, 23.147], [5.047, 0.82, 21.562], [7.576, 0.817, 21.76], [3.366, 2.544, 17.072], [5.047, 7.819, 21.56], [3.795, 7.822, 23.144], [3.797, 4.322, 23.148], [9.213, 0.745, 19.534], [3.772, 10.096, 19.401], [5.334, 7.67, 18.089], [1.211, 6.074, 22.04], [7.474, 0.999, 16.415], [6.729, 6.086, 19.932], [6.461, 6.068, 22.045], [7.575, 7.821, 21.758], [5.047, 4.32, 21.564], [10.298, 0.821, 21.561], [2.632, 4.207, 18.218], [10.344, 6.074, 23.514], [3.77, 5.939, 17.405], [5.049, 8.689, 13.842], [1.497, 9.168, 15.494], [2.325, 7.825, 21.752], [2.326, 0.824, 21.755], [6.174, 2.808, 19.92], [6.46, 2.567, 22.047], [7.365, 4.426, 18.975], [1.208, 9.574, 22.041], [9.049, 6.658, 18.909], [5.387, 0.897, 19.212], [10.339, 9.574, 23.516], [1.211, 2.573, 22.043], [2.65, 2.574, 23.572], [2.987, 3.457, 13.49], [9.277, 0.672, 15.814], [6.184, 9.404, 19.898], [7.152, 2.753, 15.806], [5.086, 9.57, 23.514], [9.048, 4.318, 23.144], [5.092, 2.57, 23.52], [5.093, 6.074, 23.52], [7.896, 9.57, 23.579], [2.326, 4.323, 21.757], [10.432, 4.919, 17.353], [0.336, 4.262, 19.148], [10.297, 4.319, 21.558], [4.184, 8.164, 19.597], [3.211, 10.311, 13.408], [5.688, 8.328, 15.938], [2.97, 7.323, 13.588], [2.361, 0.868, 17.337], [6.142, 4.369, 15.94], [0.032, 0.741, 18.208], [9.276, 3.911, 11.262], [3.87, 5.567, 14.302], [5.115, 1.484, 17.316], [0.666, 0.548, 16.176], [2.014, 0.752, 19.276], [5.357, 4.418, 18.103], [3.673, 2.171, 19.304], [4.302, 7.789, 12.477], [3.093, 8.896, 14.49], [5.865, 4.638, 13.98], [5.697, 0.145, 13.469], [10.319, 6.044, 12.281], [6.334, 10.266, 15.382], [8.974, 9.225, 19.48]]}, "structure_after_r2SCAN": {"cell_angstrom": [10.5, 10.5, 29.0], "elements": "Si Si O O O O Si Si O Si Si Si O O Si O O O O O Si Si Si O Si Si O O Si Si O Si O O O O O Si Si O O O O O O O O O O O Si O Si O O O Si O O O Si O O O O O O O O Si Si O O O O O Hf Hf Hf O O O Hf O O O O O Hf O Hf O Hf O O O O Hf O O Hf O Hf Hf Hf O O Hf Hf O Hf O O O O O Hf O O O O O Hf Hf Hf O Hf O Hf O O O O O O Hf O O O O O Hf O Hf O Sc O O Sc O O Sc O Sc Sc O O Al Al O Sc O O O", "tags": "11101110100010000010101010011111000100001110011001001010010111100110010111211111121212222121212112221222111211222212111221212112221111222222112111111111111111111111", "positions_angstrom": [[2.48, 0.705, 12.202], [8.216, 0.936, 9.423], [2.233, 5.851, 9.816], [2.651, 1.291, 7.417], [5.296, 6.39, 12.271], [3.913, 8.844, 16.008], [2.204, 8.296, 16.496], [8.625, 1.405, 6.307], [9.425, 8.507, 12.356], [2.862, 2.906, 7.347], [1.826, 6.92, 8.7], [10.411, 3.842, 6.258], [2.506, 6.725, 15.99], [6.499, 3.457, 7.581], [7.624, 4.631, 7.625], [4.256, 3.054, 6.426], [7.015, 5.874, 6.801], [8.949, 10.359, 5.885], [5.333, 6.581, 15.657], [7.37, 8.236, 5.759], [1.676, 2.96, 13.857], [3.783, 0.12, 7.454], [2.73, 4.363, 10.163], [3.461, 9.398, 6.423], [8.43, 9.412, 11.423], [7.291, 8.768, 8.965], [8.755, 1.414, 7.951], [9.702, 6.926, 14.563], [9.412, 6.996, 12.97], [7.951, 3.878, 10.436], [7.341, 10.2, 12.285], [4.146, 2.968, 12.175], [2.096, 7.242, 5.554], [6.136, 8.044, 8.075], [7.091, 1.838, 5.821], [5.38, 2.228, 12.831], [9.135, 4.276, 7.17], [0.604, 6.722, 6.041], [6.324, 7.329, 6.612], [3.176, 3.6, 8.806], [3.297, 1.827, 11.385], [0.465, 3.927, 13.417], [7.687, 2.324, 10.071], [7.843, 4.937, 9.188], [9.776, 2.42, 5.676], [7.688, 8.265, 10.448], [1.634, 8.349, 9.428], [1.421, 3.504, 6.841], [3.222, 7.095, 7.877], [7.916, 6.358, 12.817], [3.409, 7.758, 6.399], [8.639, 8.682, 8.006], [6.592, 5.484, 12.574], [4.869, 7.239, 5.89], [3.966, 8.521, 10.908], [10.0, 7.893, 5.776], [8.78, 8.806, 6.358], [1.953, 10.206, 11.073], [7.026, 10.352, 9.213], [6.827, 4.362, 11.466], [0.181, 4.492, 11.902], [4.158, 4.43, 15.814], [1.42, 3.903, 11.022], [5.224, 0.85, 7.23], [3.758, 9.966, 8.915], [1.4, 1.5, 13.144], [4.053, 4.22, 11.118], [0.204, 5.249, 5.421], [0.657, 6.54, 7.659], [2.838, 9.258, 10.061], [5.748, 2.313, 6.709], [9.171, 0.061, 10.455], [7.901, 5.449, 16.981], [7.722, 1.164, 18.265], [8.146, 2.912, 23.373], [9.25, 3.594, 19.102], [9.532, 6.711, 16.524], [4.42, 4.405, 19.532], [7.643, 8.23, 18.732], [4.076, 6.388, 19.405], [1.822, 2.667, 15.436], [2.896, 6.417, 23.367], [0.444, 8.189, 19.134], [10.587, 2.915, 23.316], [1.372, 9.87, 19.81], [8.148, 6.411, 23.368], [2.889, 9.916, 23.371], [10.541, 8.168, 21.359], [9.292, 8.164, 22.946], [0.539, 8.15, 17.08], [6.705, 9.912, 21.846], [1.364, 2.861, 19.761], [9.293, 1.161, 22.948], [1.208, 6.387, 19.753], [7.818, 4.659, 21.556], [7.915, 8.26, 16.777], [2.743, 8.158, 18.111], [4.039, 1.164, 22.946], [5.291, 1.162, 21.361], [7.82, 1.16, 21.56], [3.543, 2.815, 16.907], [5.292, 8.162, 21.359], [4.039, 8.165, 22.943], [4.042, 4.664, 22.948], [9.447, 1.09, 19.322], [4.024, 10.423, 19.22], [5.578, 7.999, 17.906], [1.456, 6.417, 21.84], [7.735, 1.261, 16.186], [6.971, 6.418, 19.744], [6.706, 6.411, 21.845], [7.819, 8.164, 21.558], [5.291, 4.663, 21.363], [10.543, 1.164, 21.36], [2.841, 4.523, 18.076], [10.588, 6.416, 23.313], [3.992, 6.242, 17.234], [5.274, 8.84, 13.702], [1.748, 9.409, 15.308], [2.569, 8.168, 21.552], [2.57, 1.167, 21.554], [6.428, 3.119, 19.731], [6.704, 2.91, 21.846], [7.61, 4.739, 18.814], [1.453, 9.917, 21.841], [9.282, 6.985, 18.734], [5.635, 1.222, 18.995], [10.583, 9.917, 23.315], [1.456, 2.916, 21.843], [2.894, 2.916, 23.372], [3.129, 3.618, 13.379], [9.516, 0.868, 15.577], [6.437, 9.741, 19.7], [7.474, 3.047, 15.661], [5.33, 9.912, 23.314], [9.292, 4.661, 22.943], [5.336, 2.912, 23.32], [5.338, 6.416, 23.319], [8.141, 9.913, 23.379], [2.57, 4.666, 21.556], [10.662, 5.212, 17.185], [0.613, 4.588, 18.964], [10.542, 4.662, 21.358], [4.424, 8.489, 19.401], [3.477, 10.492, 13.278], [5.936, 8.56, 15.768], [3.2, 7.483, 13.477], [2.605, 1.089, 17.164], [6.359, 4.597, 15.839], [0.261, 1.061, 18.003], [9.376, 3.905, 11.186], [4.067, 5.726, 14.17], [5.325, 1.819, 17.116], [0.89, 0.77, 15.993], [2.266, 1.054, 19.097], [5.587, 4.733, 17.943], [3.908, 2.485, 19.098], [4.534, 7.904, 12.363], [3.334, 9.068, 14.336], [5.986, 4.769, 13.893], [5.855, 0.309, 13.329], [10.474, 6.091, 12.106], [6.516, 10.518, 15.234], [9.21, 9.559, 19.284]]}, "run_times": ["melt and quench of 2 cells with the learned potential PET-MAD, 64 runs (164 atoms): 2,057 to 5,938 s each on 4 vCPUs (AMD EPYC, Intel Xeon).", "r²SCAN relaxation, 128 runs (164 atoms): 103 to 852 s each on 16 vCPUs (AMD EPYC, Intel Xeon).", "HSE06 single point, 4 runs (164 atoms): 403 to 654 s each on 16 vCPUs (AMD EPYC)."]}